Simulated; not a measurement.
{"formula": "Hf6FeIn2", "space_group": "P-62m", "property": "phonon-limited electrical resistivity", "method": {"name": "An attempt at harmonic phonons and their coupling to each spin's electrons by linear response in PBEsol, without spin–orbit coupling", "program": "dft", "known_error": "It leaves out magnons and disorder of the spins, and in our tests it gave 0.24 to 0.79 times the measured resistivities of seven magnets that are ordered at 300 K, and Fe's current a polarisation of 21%, against 77% measured in a film (arXiv:2412.20531)."}, "notes": ["It's in PBEsol since we don't run r²SCAN's linear response on magnets.", "The remaining notes are on the crystal's structure and ground state.", "r²SCAN puts the magnetic metals Cr, Fe and Co too low in energy beside many of their compounds, so one that has been made can seem unstable, most of all where that element is among its competing phases.", "r²SCAN can give a metal moments that are too large, or that the real one lacks, and can choose the wrong order."], "values": {"resistivity_300K_microohm_cm": null}, "structure": {"cell": {"a": 8.038, "c": 3.354}, "sites": [["Hf", "3f", 0.3794, 0, 0], ["Hf", "3g", 0.7569, 0, 0.5], ["Fe", "1a", 0, 0, 0], ["In", "2d", "1/3", "2/3", 0.5]], "relaxed_in": "r²SCAN", "starting_structure": "a calculated one from the Alexandria database"}, "ground_state": {"method": "r²SCAN", "program": "dft", "energy_above_hull_meV_per_atom": 16, "magnetic_order": "antiferromagnetic"}, "notes_on_the_results": {"notes": ["No value is given. PBEsol loses its moments, so the response would be of another state than the ground state's. Either state may be the real one."]}, "run_times": {"this_property": ["PBEsol single point, 2 runs (18 atoms): 68 s (36 k-points, spin-polarised) and 1.8 min (240 k-points) on 4 vCPUs (Intel Xeon).", "PBEsol single point (18 atoms, 240 k-points, spin-polarised): 36 s on 16 vCPUs (AMD EPYC).", "PBEsol relaxation (18 atoms, 96 k-points, 5 steps): 15 s on 16 vCPUs (AMD EPYC).", "Together these used 25 vCPU-minutes."]}}